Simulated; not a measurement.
{"material": "amorphous SiO₂/largely crystalline HfO₂ with an oxide layer of 75% Ba and 25% Mg", "family": "dipole layers between amorphous silica and largely crystalline hafnia", "design": {"dopant": "Ba", "codopant": "Mg", "share": 25}, "added_cations_1e14_per_cm2": {"Ba": 5.44, "Mg": 1.81}, "method": "Learned potentials made this structure. NEP89 quenched the two films, and PET-MAD relaxed them, and then, with every mass set to 25 u, melted the middle of the stack at 5000 K, held it at 3200 K for 4.5 ps, cooled it to 1400 K in 9 ps and then to 100 K, and relaxed it. r²SCAN at 500 eV (PAW, Γ point, dipole correction) then relaxed it for up to 12 steps, towards 0.12 eV/Å. Atoms tagged 0 stayed where the potentials put them, and those tagged 2 moved as one body. The undoped stacks' and crystalline oxides' values were calculated beforehand in the DFT code, with the same PAW files. A threshold shift is the vacuum step of a blank, which is the same stack with a layer of HfO₂, less this stack's.", "check_against_measurements": "This method missed its check: for six elements, differences between mean shifts were 0.32 V off, where 0.25 was allowed and predicting no change gives 0.44. That supports a large change's direction, and not its size. The other quantities are unchecked. No measured shift was compared for Ba.", "limits": "There is no silicon channel, gate metal or fixed charge, and the layer was put at the interface by hand. The potentials have no explicit long-range electrostatics. PET-MAD's energies favour large dipoles more than r²SCAN's do, so it probably exaggerates differences between layers. The slab's free faces can set its gap. The melt's height is fixed by an assumed volume for each oxide, which the added thickness mostly repeats.", "note": "This is one small glass. Its step scatters from glass to glass by 0.6 to 1.2 V, depending on the layer, so only the mean of many is a prediction. A state's shares are as the DFT code divides it among the atoms, and another division would give other shares.", "zero_of_the_shifts": "The blank only adds HfO₂ to HfO₂, which should shift nothing, yet its vacuum step lies 0.26 ± 0.05 V from that of the stack with no layer, for an unknown cause. So the zero of these shifts is unsure by about that much, and those from the blank were mostly more negative than the measured ones.", "threshold_shift_of_all_cells_V": {"mean": -1.314, "standard_error": 0.082, "cells": 126, "mean_from_the_stack_with_no_layer": -1.048}, "r2SCAN": {"vacuum_step_hafnia_less_silica_eV": 0.611, "slab_gap_eV": 3.365, "highest_filled_state_shares": {"O": 0.92, "Si": 0.0, "Hf": 0.05, "Ba": 0.02, "Mg": 0.0}, "lowest_empty_state_shares": {"O": 0.71, "Si": 0.23, "Hf": 0.0, "Ba": 0.05, "Mg": 0.0}, "threshold_shift_V": -2.073, "largest_force_left_eV_per_angstrom": 0.071, "dopants": {"Ba": {"effective_coordination_number": 5.35, "oxygen_bond_angstrom": 2.673, "share_of_its_oxygens_on_Si": 0.5, "share_of_its_oxygens_on_Hf": 0.61}, "Mg": {"effective_coordination_number": 3.81, "oxygen_bond_angstrom": 1.979, "share_of_its_oxygens_on_Si": 0.38, "share_of_its_oxygens_on_Hf": 0.62}}, "Si_O_Si_bridges": 42, "oxygens_on_one_Si": 12, "O_O_bonds": 0}, "structure_from_the_learned_potentials": {"cell_angstrom": [10.5, 10.5, 30.0], "elements": "O Si O O O O O O O O O O O Si Si Si O O Si Si O O O O Si Si O Si Si O Si O Si O O O O Si O Si Si O O O Si O O O O O Si O O O O O O O Si O Si O Si O O Si Si Si Si O O O Hf O O Hf Hf O O O O O O O O O O O O Hf O O O Hf O Hf O O O O O O Hf O Hf O O Hf Hf Hf O O Hf O O O Hf Hf O O O O Hf O Hf Hf O Hf O Hf O Hf O O Hf Hf O O O Hf O O O Hf O O O Ba Ba Mg Ba O Ba Ba Mg O O Ba O O", "tags": "0110011100010000110011011111000110010011100000101001011000011110001100111112112222211121222111121121222111221121222211221121212211222112221112121111111111111111", "positions_angstrom": [[9.02, 7.674, 6.368], [0.605, 10.298, 15.195], [1.876, 9.466, 10.083], [6.569, 7.898, 8.978], [5.704, 0.952, 8.02], [0.832, 7.162, 10.826], [5.89, 6.035, 15.212], [2.849, 1.497, 10.198], [7.184, 9.766, 6.43], [5.627, 4.313, 5.802], [6.888, 3.154, 7.686], [2.834, 3.553, 14.12], [9.786, 10.264, 6.328], [10.114, 6.482, 6.706], [3.222, 9.884, 6.648], [6.782, 3.162, 6.058], [4.654, 5.894, 12.9], [9.189, 5.541, 15.01], [4.653, 4.762, 7.068], [9.652, 3.538, 6.342], [5.583, 6.062, 10.603], [9.876, 4.913, 10.442], [3.261, 10.345, 8.2], [5.49, 2.438, 10.08], [5.845, 5.251, 13.846], [2.1, 7.83, 10.088], [2.054, 6.276, 15.28], [8.905, 5.068, 13.509], [9.175, 4.836, 8.964], [6.327, 1.685, 5.568], [5.993, 0.391, 6.496], [7.32, 9.723, 10.723], [1.878, 7.66, 16.066], [0.166, 2.249, 6.201], [3.303, 5.57, 6.643], [7.31, 5.334, 13.118], [5.41, 5.811, 8.033], [2.508, 6.942, 7.06], [5.63, 8.228, 12.134], [4.372, 1.6, 10.918], [7.873, 8.623, 9.685], [2.224, 7.022, 8.652], [3.272, 8.268, 6.568], [9.987, 6.098, 8.298], [8.67, 9.215, 6.858], [1.891, 0.118, 6.027], [8.754, 7.527, 10.519], [4.352, 3.371, 7.904], [4.937, 0.167, 11.343], [10.084, 5.055, 5.896], [0.534, 0.724, 6.73], [9.348, 3.587, 13.134], [1.067, 7.062, 6.348], [1.276, 0.552, 16.469], [5.532, 3.627, 14.024], [8.748, 9.251, 8.48], [8.274, 3.358, 5.486], [9.363, 3.619, 7.926], [5.638, 2.512, 8.493], [4.005, 2.598, 12.103], [6.19, 9.758, 11.925], [9.514, 9.997, 15.411], [9.898, 6.498, 11.052], [4.597, 10.316, 5.928], [0.81, 0.624, 8.36], [6.348, 6.304, 9.233], [4.18, 2.756, 13.715], [4.755, 6.94, 11.675], [2.168, 0.381, 9.25], [7.698, 5.417, 9.228], [6.82, 10.23, 13.295], [3.371, 7.457, 11.027], [0.384, 7.692, 19.113], [7.199, 1.206, 16.711], [7.24, 0.905, 20.429], [1.997, 0.787, 24.081], [1.979, 10.453, 20.419], [4.056, 1.359, 14.465], [3.746, 7.186, 24.512], [3.746, 9.992, 24.453], [7.244, 9.994, 24.461], [7.248, 1.936, 24.511], [3.746, 4.743, 24.458], [2.295, 6.655, 19.711], [7.177, 3.643, 20.932], [7.492, 6.025, 19.867], [8.986, 4.79, 22.505], [3.819, 1.075, 20.805], [8.995, 7.511, 22.697], [8.995, 0.789, 24.083], [5.495, 10.038, 22.5], [8.523, 3.519, 18.69], [0.608, 7.282, 17.078], [5.444, 10.407, 20.435], [0.883, 0.95, 14.039], [1.996, 6.037, 24.085], [2.292, 1.154, 18.89], [1.88, 9.082, 18.89], [8.985, 10.038, 22.499], [9.036, 8.563, 18.882], [7.244, 4.745, 24.466], [5.495, 4.789, 22.504], [5.497, 0.788, 24.085], [5.588, 3.648, 18.738], [5.676, 4.868, 20.282], [0.905, 3.522, 16.034], [3.746, 1.934, 24.511], [0.247, 3.374, 22.985], [8.912, 4.596, 20.3], [1.808, 4.838, 20.349], [1.994, 4.785, 22.503], [5.11, 6.501, 19.097], [3.748, 8.623, 22.982], [1.997, 2.259, 22.694], [5.496, 7.51, 22.7], [1.994, 10.034, 22.498], [3.628, 7.97, 19.012], [6.993, 7.806, 18.949], [0.244, 9.993, 24.451], [0.247, 7.186, 24.511], [3.737, 8.935, 20.831], [0.202, 8.731, 20.882], [0.247, 8.622, 22.981], [5.356, 9.081, 18.836], [7.246, 3.379, 22.988], [9.014, 10.175, 20.351], [7.248, 7.187, 24.514], [3.747, 3.374, 22.985], [0.217, 3.63, 20.86], [7.191, 1.977, 18.587], [0.248, 1.934, 24.51], [8.995, 6.04, 24.088], [5.498, 2.261, 22.699], [7.196, 8.464, 17.041], [2.201, 2.154, 15.596], [5.497, 6.038, 24.089], [8.996, 2.262, 22.697], [0.245, 4.744, 24.456], [7.16, 8.831, 20.75], [3.757, 2.432, 19.083], [3.791, 3.928, 20.782], [1.996, 7.508, 22.696], [2.324, 3.952, 18.718], [7.246, 8.628, 22.985], [3.271, 7.93, 16.931], [0.165, 0.771, 20.534], [5.312, 1.103, 18.718], [7.798, 7.832, 14.675], [4.895, 10.382, 16.448], [0.413, 5.383, 15.867], [3.994, 5.1, 16.666], [8.83, 0.647, 18.565], [8.091, 1.672, 14.391], [1.085, 2.929, 12.277], [8.464, 9.979, 17.098], [1.463, 8.895, 15.061], [3.609, 2.424, 16.945], [0.228, 2.304, 18.267], [9.671, 6.246, 12.617], [10.422, 5.814, 19.632]]}, "structure_after_r2SCAN": {"cell_angstrom": [10.5, 10.5, 30.0], "elements": "O Si O O O O O O O O O O O Si Si Si O O Si Si O O O O Si Si O Si Si O Si O Si O O O O Si O Si Si O O O Si O O O O O Si O O O O O O O Si O Si O Si O O Si Si Si Si O O O Hf O O Hf Hf O O O O O O O O O O O O Hf O O O Hf O Hf O O O O O O Hf O Hf O O Hf Hf Hf O O Hf O O O Hf Hf O O O O Hf O Hf Hf O Hf O Hf O Hf O O Hf Hf O O O Hf O O O Hf O O O Ba Ba Mg Ba O Ba Ba Mg O O Ba O O", "tags": "0110011100010000110011011111000110010011100000101001011000011110001100111112112222211121222111121121222111221121222211221121212211222112221112121111111111111111", "positions_angstrom": [[9.02, 7.674, 6.368], [0.133, 10.927, 15.666], [1.803, 9.463, 10.04], [6.569, 7.898, 8.978], [5.704, 0.952, 8.02], [0.816, 7.133, 10.848], [5.507, 6.338, 15.38], [2.842, 1.493, 10.204], [7.184, 9.766, 6.43], [5.627, 4.313, 5.802], [6.888, 3.154, 7.686], [2.47, 3.849, 14.063], [9.786, 10.264, 6.328], [10.114, 6.482, 6.706], [3.222, 9.884, 6.648], [6.782, 3.162, 6.058], [4.453, 6.17, 12.932], [8.902, 6.166, 15.142], [4.653, 4.762, 7.068], [9.652, 3.538, 6.342], [5.581, 6.123, 10.625], [9.836, 4.922, 10.459], [3.261, 10.345, 8.2], [5.417, 2.502, 10.084], [5.55, 5.577, 13.996], [2.058, 7.839, 10.082], [1.65, 6.927, 15.842], [8.602, 5.453, 13.734], [9.175, 4.836, 8.964], [6.327, 1.685, 5.568], [5.993, 0.391, 6.496], [7.325, 9.796, 10.702], [1.348, 8.298, 16.621], [0.166, 2.249, 6.201], [3.303, 5.57, 6.643], [7.037, 5.784, 13.325], [5.41, 5.811, 8.033], [2.508, 6.942, 7.06], [5.633, 8.353, 12.083], [4.308, 1.697, 11.0], [7.856, 8.65, 9.7], [2.224, 7.022, 8.652], [3.272, 8.268, 6.568], [9.987, 6.098, 8.298], [8.67, 9.215, 6.858], [1.891, 0.118, 6.027], [8.742, 7.55, 10.516], [4.352, 3.371, 7.904], [4.95, 0.284, 11.386], [10.084, 5.055, 5.896], [0.534, 0.724, 6.73], [8.874, 3.888, 13.584], [1.067, 7.062, 6.348], [0.981, 1.259, 16.787], [5.225, 3.955, 14.092], [8.748, 9.251, 8.48], [8.274, 3.358, 5.486], [9.363, 3.619, 7.926], [5.638, 2.512, 8.493], [3.911, 2.626, 12.233], [6.213, 9.873, 11.937], [9.052, 10.705, 16.042], [9.855, 6.516, 11.099], [4.597, 10.316, 5.928], [0.81, 0.624, 8.36], [6.348, 6.304, 9.233], [3.864, 3.054, 13.823], [4.746, 7.078, 11.644], [2.168, 0.381, 9.25], [7.698, 5.417, 9.228], [6.82, 10.372, 13.31], [3.389, 7.571, 10.938], [-0.264, 8.453, 19.619], [6.58, 1.863, 17.159], [6.595, 1.692, 20.888], [1.313, 1.608, 24.579], [1.336, 11.269, 20.896], [3.766, 1.822, 14.823], [3.062, 8.007, 25.011], [3.062, 10.814, 24.951], [6.561, 10.815, 24.959], [6.564, 2.757, 25.01], [3.062, 5.564, 24.956], [1.622, 7.449, 20.305], [6.516, 4.428, 21.423], [6.838, 6.78, 20.354], [8.302, 5.611, 23.003], [3.16, 1.908, 21.269], [8.311, 8.332, 23.195], [8.312, 1.61, 24.581], [4.811, 10.859, 22.998], [7.907, 4.248, 19.156], [0.057, 7.929, 17.591], [4.79, 11.219, 20.936], [0.33, 1.402, 14.366], [1.313, 6.858, 24.584], [1.673, 1.933, 19.311], [1.234, 9.853, 19.385], [8.301, 10.859, 22.997], [8.381, 9.328, 19.352], [6.56, 5.566, 24.965], [4.811, 5.61, 23.002], [4.814, 1.609, 24.583], [4.943, 4.446, 19.224], [5.024, 5.638, 20.8], [0.448, 4.115, 16.225], [3.062, 2.754, 25.009], [-0.437, 4.195, 23.483], [8.266, 5.332, 20.781], [1.132, 5.593, 20.826], [1.31, 5.606, 23.001], [4.461, 7.269, 19.621], [3.064, 9.444, 23.48], [1.313, 3.08, 23.192], [4.812, 8.331, 23.198], [1.31, 10.855, 22.996], [2.97, 8.724, 19.58], [6.343, 8.562, 19.493], [-0.44, 10.814, 24.949], [-0.437, 8.007, 25.009], [3.068, 9.764, 21.338], [-0.483, 9.524, 21.365], [-0.437, 9.443, 23.479], [4.712, 9.847, 19.366], [6.562, 4.2, 23.486], [8.384, 10.967, 20.846], [6.564, 8.008, 25.012], [3.063, 4.195, 23.483], [-0.449, 4.396, 21.345], [6.571, 2.704, 19.028], [-0.436, 2.755, 25.008], [8.311, 6.861, 24.586], [4.815, 3.082, 23.197], [6.544, 9.081, 17.512], [1.84, 2.847, 15.877], [4.813, 6.86, 24.587], [8.312, 3.083, 23.195], [-0.439, 5.565, 24.954], [6.515, 9.623, 21.257], [3.11, 3.239, 19.547], [3.116, 4.709, 21.252], [1.312, 8.329, 23.194], [1.651, 4.731, 19.158], [6.562, 9.449, 23.483], [2.711, 8.634, 17.495], [-0.473, 1.575, 20.977], [4.667, 1.895, 19.191], [7.344, 8.283, 15.217], [4.232, 11.049, 17.034], [0.021, 5.97, 16.172], [3.716, 5.899, 17.169], [8.203, 1.404, 19.037], [7.471, 2.029, 14.737], [0.507, 3.101, 12.556], [7.852, 10.629, 17.636], [0.906, 9.48, 15.572], [3.089, 3.264, 17.302], [-0.371, 3.031, 18.549], [9.573, 6.259, 12.646], [9.758, 6.586, 20.139]]}, "run_times": ["melt and quench of 2 cells with the learned potential PET-MAD, 64 runs (160 atoms): 1,938 to 5,224 s each on 4 vCPUs (AMD EPYC, Intel Xeon).", "r²SCAN relaxation, 127 runs (160 atoms): 118 to 1,087 s each on 16 vCPUs (AMD EPYC, Intel Xeon).", "HSE06 single point, 4 runs (160 atoms): 480 to 941 s each on 16 vCPUs (AMD EPYC, Intel Xeon)."]}